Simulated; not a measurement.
{"what": "Decomposition of N2 in the gas", "formula": "N2", "about": "The first step by which one uncharged molecule falls into two, in the gas, which competes with atomic layer deposition. Routes of several steps, chains of radicals, reactions between molecules and those on surfaces weren't searched, and any of them can be far faster. The molecule is a precursor, a co-reactant or a possible by-product of a cycle that deposits a conductor, and may never have been made. Formulas show which atoms are joined, and no multiple bonds.", "method": {"program": "The DFT code, in Gaussian basis sets, with all electrons and scalar relativity (X2C), but for the values that are marked as in plane waves.", "search": "The learned potential OrbMol-v2 searched each species' shapes, conformers and spins. It also ranked the breaking of every bond outside a ring, and the usual eliminations, in which an atom or group moves through a ring of up to six to another that then leaves. It sought the saddles of up to six with low products. DFT followed the loss of each ligand from a metal, and what the potential found likeliest of the rest. Retro-ene steps, those that break two bonds of a ring, and most within one alkyl group weren't searched.", "structures": "The lowest few forms of each low spin, and the saddles, were relaxed in PBE0-D3(BJ), which also gave the harmonic vibrations. That used x2c-TZVPPall on C and H, and the energies' basis on other atoms.", "energies": "Single points on those structures, each with a search for lower electronic states, in x2c-TZVPPall (quadruple zeta from K on) with added diffuse functions, and with no counterpoise correction. Open shells are unrestricted, and so is a singlet where that lowers it. Each species has the spin that is lowest in ωB97M-V, which is the main method, and a saddle has the molecule's. ωB97M(2) is a double hybrid, which can fail badly for a partly filled d shell.", "CCSD(T)": "On restricted Hartree–Fock orbitals, in x2c-TZVPPall, plus MP2's change on going to x2c-QZVPPall with added diffuse functions. Hf to Hg instead have cc-pwCVTZ-PP and cc-pwCVQZ-PP, with core potentials. The valence is correlated, with any shells just under it. It isn't extrapolated to a complete basis.", "plane_waves": "Four functionals that are used on metals' surfaces are shown for comparison, and enter no rate. They are PAW single points on the same structures and spins, with 10 Å or more between periodic images, and cutoffs centred on 510 or 570 eV. RPBE has no dispersion, and optB88-vdW is close kin to rev-vdW-DF2, so their agreement shows little.", "thermal_terms": "An ideal gas of rigid rotors with unscaled harmonic vibrations, in one conformer. The entropy of modes under about 100 cm⁻¹ is damped by Grimme's formula. All the methods share these terms, and the spin–orbit shift.", "charges_and_bond_orders": "Intrinsic charges come from the DFT code's own form of intrinsic atomic orbitals, and bond orders are Wiberg–Mayer indices in similar orbitals.", "rates": "A channel with a saddle has transition-state theory's rate, with no tunnelling. One without is a rough ceiling, as no path was calculated: the equilibrium constant, times the rate at which its products would rejoin at every collision of hard spheres 5 Å across. That ceiling and kT/h cap every channel. A barrier to rejoining, a change of spin or the need to line up can make the real rate lower by powers of ten. Each is then slowed to 100 Pa of N2 by Lindemann and Hinshelwood's formula, with strong collisions and harmonic states. They're forward rates alone, and an error of 10 kJ/mol changes one 8-fold at 300 °C. The shared entropies' error can be tenfold too, and isn't in the spread."}, "check_against_measurements": "On 36 measured main-group bond enthalpies (nearly all to H, halogens or alkyls, and none of them to Ga or In), ωB97M-V is off by a mean of 10 kJ/mol (3.1%), and passes the marks that were set beforehand. Those had too few cases like this molecule's fastest channel to check it. Against 5 measured rates of silanes' and aluminium alkyls' eliminations at high pressure, the rates were off by a mean factor of 18.1 in ωB97M-V, 19.8 in PBE0-D3(BJ) and 86.0 in r²SCAN-D4. As free-energy barriers, in ωB97M-V, 8 differences between them of over 0.2 eV (0.68 on average) were 29% off, and 100% had the right sign. So ωB97M-V missed our pass mark (tenfold, with differences under 50% off and 85% right in sign). No transition metal's rate was checked, nor the slowing at low pressure.", "searched": {"starts_of_the_molecule": 8, "channels_ranked_by_the_learned_potential": 1, "saddles_sought": 0, "saddles_that_it_found": 0}, "doubts": ["Some of these results are doubtful; see the notes after them."], "channels": [{"reaction": "N2 → 2 N", "how": "a covalent bond breaks", "products_less_the_molecule": {"enthalpy_at_298_K_kJ_per_mol": {"ωB97M-V": 952.4, "PBE0-D3(BJ)": 932.6, "r²SCAN-D4": 909.5, "ωB97M(2)": 934.4, "CCSD(T)": 920.9}, "agreement": "They agree on its sign, and span 43 kJ/mol, or 4% of ωB97M-V's.", "the_same_in_plane_waves": {"rev-vdW-DF2": 983.6, "r²SCAN+rVV10": 914.0, "optB88-vdW": 972.4, "RPBE": 964.3}, "PBE0-D3(BJ)_entropy_at_298_K_and_1_bar_J_per_mol_K": 115}, "ceiling_on_the_forward_rate_at_300_°C": {"log10_per_s_in_100_Pa_of_N2": {"ωB97M-V": -79.8, "PBE0-D3(BJ)": -78.0, "r²SCAN-D4": -75.9, "ωB97M(2)": -78.2, "CCSD(T)": -76.9}, "in_ωB97M-V": {"at_high_pressure": {"log10_per_s": -70.9, "Arrhenius_energy_kJ_per_mol": 953, "log10_of_the_prefactor_per_s": 16.0}, "log10_of_the_share_of_10_Pa_of_this_reactant_that_this_step_alone_would_split_at_equilibrium": -38.6}}}], "these_channels_together": {"conditions": "10 Pa of the vapour in 100 Pa of N2. In ωB97M-V at 300 °C the fastest is N2 → 2 N, which has only a ceiling. It's for single molecules, with no oligomer counted.", "fastest_of_them_at_300_°C": "the same in every method", "log10_of_the_ceiling_on_the_forward_rate_per_s": {"100 °C": {"ωB97M-V": -126.0, "PBE0-D3(BJ)": -123.3, "r²SCAN-D4": -120.0, "ωB97M(2)": -123.5, "CCSD(T)": -121.6}, "200 °C": {"ωB97M-V": -98.0, "PBE0-D3(BJ)": -95.8, "r²SCAN-D4": -93.3, "ωB97M(2)": -96.0, "CCSD(T)": -94.5}, "300 °C": {"ωB97M-V": -79.8, "PBE0-D3(BJ)": -78.0, "r²SCAN-D4": -75.9, "ωB97M(2)": -78.2, "CCSD(T)": -76.9}, "400 °C": {"ωB97M-V": -67.0, "PBE0-D3(BJ)": -65.5, "r²SCAN-D4": -63.7, "ωB97M(2)": -65.6, "CCSD(T)": -64.5}}, "spread_across_methods_in_powers_of_ten": {"100 °C": 6.0, "200 °C": 4.7, "300 °C": 3.9, "400 °C": 3.3}, "°C_at_which_the_ceiling_on_the_forward_rate_reaches_0.01_per_s": {"ωB97M-V": "over 800", "PBE0-D3(BJ)": "over 800", "r²SCAN-D4": "over 800", "ωB97M(2)": "over 800", "CCSD(T)": "over 800"}, "°C_at_which_N2 → 2 N_alone_would_split_1%_of_10_Pa_of_its_reactant_at_equilibrium": {"ωB97M-V": "over 800", "PBE0-D3(BJ)": "over 800", "r²SCAN-D4": "over 800", "ωB97M(2)": "over 800", "CCSD(T)": "over 800"}}, "species": [{"species": "N2", "spin_in_ωB97M-V": "singlet", "in_PBE0-D3(BJ)": {"bond_lengths_Å": {"N–N": [1.09]}, "dipole_moment_D": 0.0, "highest_filled_level_eV": -12.2, "orbital_gap_eV": 11.69, "zero_point_energy_kJ_per_mol": 14.8, "entropy_at_298_K_J_per_mol_K": 191, "atoms_Å": "N 0.000 0.000 0.000; N -1.085 0.005 -0.102"}}, {"species": "N", "spin_in_ωB97M-V": "quartet"}], "relaxed_again_in_plane_waves": {"method": "From the same search, relaxed in rev-vdW-DF2 with the spin held, and with vibrations by finite differences. Its entropy is harmonic, at 1 bar, with softer modes raised to 50 cm⁻¹.", "species": [{"species": "N2", "in_rev-vdW-DF2": {"spin": "singlet", "entropy_at_298_K_J_per_mol_K": 192, "wavenumbers_cm⁻¹_(imaginary_as_negative)": "2354"}}]}, "notes_on_the_results": {"doubts": ["ωB97M-V's energy of N2 → 2 N is 32 kJ/mol above CCSD(T)'s 932 (both electronic), so the main value is unsure."]}, "run_times": ["search over shapes, conformers and spins, with the learned potential OrbMol-v2 (2 atoms): 8 s on 4 vCPUs (Intel Xeon).", "rev-vdW-DF2 relaxations and vibrations in plane waves, in the DFT code (2 atoms): 61 s on 8 vCPUs (AMD EPYC).", "single points in four functionals in plane waves, in the DFT code, 3 runs (1 to 2 atoms): 35 to 61 s each on 8 vCPUs (AMD EPYC).", "PBE0-D3(BJ) relaxations and vibrations, in the DFT code, 2 runs (1 to 2 atoms): 8 to 11 s each on 4 vCPUs (AMD EPYC).", "single points in four functionals, with PBE0's charges and bond orders, in the DFT code, 2 runs (1 to 2 atoms): 7 to 10 s each on 4 vCPUs (AMD EPYC).", "survey of the ways to fall apart, with the learned potential OrbMol-v2 (2 atoms): 29 s on 4 vCPUs (Intel Xeon).", "CCSD(T) in a triple-zeta basis, and MP2 in a quadruple-zeta one, in the DFT code, 2 runs (1 to 2 atoms): 5 to 7 s each on 4 vCPUs (AMD EPYC)."]}